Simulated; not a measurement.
{"formula": "LaPdP", "space_group": "P6_3/mmc", "property": "surface energy and work function", "of": {"face": "(1 0 -1 0)", "termination": "half a plane of La, with PdP at 1.23 Å beneath it as cut"}, "method": {"name": "r²SCAN on a slab", "program": "dft", "known_error": "In our r²SCAN tests, work functions were 0.2 eV too low on average and up to 0.7 (37 faces of 16 crystals), and five elements' mean surface energies within 21% of measurement; compounds' are untested."}, "notes": ["Those differ slightly, which adds to the error of any difference between the runs, and can by itself fail a check.", "The surface stress is rough: in our test on one face of a metal, it went from 0.8 to 1.9 N/m with the mesh and the thickness.", "The cut leaves half of one plane on each side, and a face that ends in a whole plane can have very different values.", "The cut breaks 17.5 La–P (3.18 Å), 17.5 La–Pd (3.18 Å), 5.8 La–La (4.00 Å) and 5.8 Pd–P (2.47 Å) bonds per nm², for the two new faces together.", "The slab is bare and stoichiometric. A learned potential (PET-OMat) chose its cut and starting positions, from which r²SCAN relaxed it. A reconstruction may have been missed, and no other thickness was tried."], "structure": {"cell": {"a": 4.277, "c": 8.005}, "sites": [["La", "2a", 0, 0, 0], ["Pd", "2c", "1/3", "2/3", 0.25], ["P", "2d", "1/3", "2/3", 0.75]], "relaxed_in": "r²SCAN", "starting_structure": "a calculated one from the Materials Project", "slab": {"atoms": 24, "thickness_A": 14.8, "surface_cell": {"a": 4.28, "b": 8.0, "gamma": 90.0}}}, "values": {"surface_energy_J_per_m2": 1.5, "work_function_eV": 1.76, "tensile_surface_stress_averaged_over_directions_N_per_m": -0.8, "outer_atoms_move_out_from_slab_middle_A": {"La": -0.38}}, "ground_state": {"method": "r²SCAN", "program": "dft", "energy_above_hull_meV_per_atom": 0, "magnetic_order": "none"}, "notes_on_the_results": {"notes": ["Another cut of this face gives 1.42 J/m²."]}, "run_times": {"this_property": ["The learned potential PET-OMat, first guess at the structure, which DFT may not use (6 atoms): 8 s on 4 vCPUs (AMD EPYC).", "The learned potential PET-OMat, screening and relaxations of candidate slabs, 3 runs (at most 112 atoms): from 28 s (1 face) to 2.9 min (13 faces) on 16 vCPUs (AMD EPYC), summing to 4.0 min.", "r²SCAN relaxation in a fixed cell, 4 runs (cell with vacuum): from 34 s to 71 s (both of those: 24 atoms, 45 k-points, 5 steps) on 16 vCPUs (AMD EPYC), summing to 3.5 min.", "r²SCAN single point, 4 runs: from 29 s (12 atoms, 936 k-points) to 70 s (24 atoms, 91 k-points, cell with vacuum) on 16 vCPUs (AMD EPYC), summing to 2.7 min.", "r²SCAN single point, 2 runs (6 atoms): 86 s (1,638 k-points) and 95 s (1,560 k-points) on 4 vCPUs (AMD EPYC).", "r²SCAN single point (24 atoms, 104 k-points, cell with vacuum): 77 s on 16 vCPUs (AMD EPYC).", "Together these used 3.3 vCPU-hours.", "These runs were for 4 cuts of its faces together."]}}